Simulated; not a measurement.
{"formula": "V12CrGa3", "space_group": "Pmmm", "property": "orbital make-up of the electronic states", "method": {"name": "r²SCAN, with Löwdin's projections of the states", "program": "our DFT code", "known_error": "In our tests on 61 crystals, our DFT code and VASP agreed within 0.05 eV on a centre and 1 point on a share nine times in ten, but another choice of orbitals often changes a share by 10 to 60% of itself, and typically moves a centre by 0.1 eV, or by 0.3 for an early metal's d and 0.7 for a metal's p."}, "notes": ["Our DFT code projects the states on free atoms' orbitals, made orthogonal by Löwdin's method, and our own script averages over energy, so counts and shares are approximate.", "A shell's centre is the mean energy of the middle 80% of its filled states, over all its element's atoms, and its marks are the means around their 10% and 90% points. Its count includes its share of the bonds, so a formally empty shell has one too.", "Energies are from the Fermi level, and states are counted down to −17 eV. A shell may have gaps between its marks, so its centre is a mean and needn't be a level. Weight in a distant band can pull a mark far out, and the centre too.", "Densities of states are of both spins, and are converged to about 5%, except beside narrow peaks and in dips. Those at the Fermi level are averaged over about 0.1 eV, so beside a steep edge they take in its tail.", "The rest of the states lies in shells that aren't named, such as most elements' outer s, or in no orbital, as between the atoms. Most metals' empty p shells aren't projected on, so their neighbours' counts and shares take in part of that weight.", "The remaining notes are on the crystal's structure and ground state.", "r²SCAN puts the magnetic metals Cr, Fe and Co too low in energy beside many of their compounds, so one that has been made can seem unstable, most of all where that element is among its competing phases.", "r²SCAN can give a metal moments that are too large, or that the real one lacks, and can choose the wrong order."], "values": {"filled_shells": {"V 3d": {"electrons_per_atom": 4.0, "centre_eV": -1.51, "lower_mark_eV": -3.3, "upper_mark_eV": -0.3}, "Cr 3d": {"electrons_per_atom": 5.1, "centre_eV": -1.86, "lower_mark_eV": -3.1, "upper_mark_eV": -0.6}, "Ga 4s": {"electrons_per_atom": 1.2, "centre_eV": -7.31, "lower_mark_eV": -8.4, "upper_mark_eV": -4.1}, "Ga 4p": {"electrons_per_atom": 2.7, "centre_eV": -2.9, "lower_mark_eV": -4.7, "upper_mark_eV": -1.1}}, "states_at_the_fermi_level_per_eV_per_atom": 0.8, "mean_states_per_eV_per_atom_in_ranges_from_the_fermi_level": {"−1.5 to 0 eV": 1.26, "−0.3 to 0 eV": 1.05, "0 to 0.3 eV": 0.84, "0 to 1.5 eV": 0.83}, "shares_at_the_fermi_level_percent": {"V 3d": 86, "Ga 4p": 4, "Cr 3d": 2, "the rest": 8}, "states_at_the_fermi_level_per_eV_per_atom_of_its_element": {"V 3d": 0.92, "Cr 3d": 0.27, "Ga 4s": 0.017, "Ga 4p": 0.16}}, "structure": {"cell": {"a": 4.748, "b": 4.757, "c": 9.464}, "sites": [["V", "2i", 0.257, 0, 0], ["V", "2j", 0.2524, 0, 0.5], ["V", "2r", 0, 0.5, 0.1218], ["V", "2r", 0, 0.5, 0.3761], ["V", "4v", 0.5, 0.256, 0.2457], ["Cr", "1f", 0.5, 0.5, 0], ["Ga", "1h", 0.5, 0.5, 0.5], ["Ga", "2q", 0, 0, 0.2498]], "relaxed_in": "r²SCAN", "starting_structure": "a calculated one from the Alexandria database"}, "ground_state": {"method": "r²SCAN", "program": "our DFT code", "energy_above_hull_meV_per_atom": 30, "magnetic_order": "ferrimagnetic"}, "notes_on_the_results": {"notes": ["Within 1.5 eV of the Fermi level the density of states, per eV and atom and averaged over about 0.1 eV, is highest (1.45) at −1.25 eV. It stays above half of that from −2.73 to +0.78 eV, which reaches beyond those 1.5 eV. Within 1.5 eV of the Fermi level it is lowest (0.72) at +0.80 eV."]}, "run_times": {"this_property": ["Our DFT code, r²SCAN single point with density of states (16 atoms, 256 k-points, 1,372-point k-mesh for the density of states, spin-polarised): 3.0 min on 16 vCPUs (Intel Xeon)."]}}